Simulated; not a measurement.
{"formula": "Tl2HgPuCl6", "space_group": "R3", "property": "Bader charges", "method": {"name": "r²SCAN+U (U = 1 eV on Pu), with Bader's analysis of the density", "program": "our DFT code", "known_error": "In our tests on over 100 crystals, our DFT code's and VASP's mean charges of an element differed by 0.01 e in the median, and by about 0.3 e at most, in perchlorates, where our DFT code's match a calculation with all the electrons."}, "notes": ["A Bader charge is not an oxidation state: in a salt it's usually smaller, and in an alloy it also counts how the atoms share the space.", "Our own script averages the atoms' charges, and gives any maximum of the density on a bond between two like atoms of a non-metal or metalloid to those atoms.", "The values leave out spin–orbit coupling.", "The remaining notes are on the crystal's structure and ground state.", "r²SCAN+U can choose the wrong magnetic order, or give one to a crystal that really has none."], "caution": "The crystal's structure or ground state is in some doubt; see the notes after the results.", "structure": {"cell": {"a": 7.553, "c": 22.932}, "sites": [["Tl", "3a", 0, 0, 0], ["Tl", "3a", 0, 0, 0.4673], ["Hg", "3a", 0, 0, 0.1533], ["Pu", "3a", 0, 0, 0.6462], ["Cl", "9b", 0.0708, 0.7679, 0.5769], ["Cl", "9b", 0.0875, 0.3625, 0.3797]], "relaxed_in": "r²SCAN+U (U = 1 eV on Pu)", "starting_structure": "a calculated one from the Alexandria database"}, "values": {"mean_charges_e": {"Tl": 0.78, "Hg": 0.04, "Pu": 2.29, "Cl": -0.65}, "mean_basin_volumes_Å3": {"Tl": 33.4, "Hg": 48.0, "Pu": 18.0, "Cl": 34.5}}, "ground_state": {"method": "r²SCAN+U", "program": "our DFT code", "energy_above_hull_meV_per_atom": 153, "magnetic_order": "ferromagnetic", "kind_of_order_is_decided_in_this_method": false}, "notes_on_the_results": {"notes": ["The basins leave out 10% of the cell, where the density is under 0.001 electrons per bohr³.", "The remaining notes are on the crystal's structure and ground state.", "The crystal's relaxation moved far from the starting structure.", "The ground state's moments on plutonium are the spins alone, without the orbital moments that spin–orbit coupling brings. The real moments on plutonium, and their order, may be quite different, or they may vanish.", "The magnetic order is undecided, since the lowest states are too close to rank with confidence. The spins lie 7.6 Å or more apart and hardly couple, so they would be paramagnetic at all but the lowest temperatures."]}, "run_times": {"this_property": ["Our DFT code, r²SCAN+U single point with Bader charges (10 atoms, 100 k-points, spin-polarised): 90 s on 4 vCPUs (Intel Xeon)."]}}